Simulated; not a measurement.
{"formula": "CoPd6Cu5", "space_group": "Immm", "property": "plasma frequency and Fermi velocity", "method": {"name": "r²SCAN", "program": "The DFT code and BoltzTraP2 26.3.1", "known_error": "In our tests on 28 metals, its plasma frequencies missed the measured ones by 13% in the median and were mostly too high, most of all in the magnets Fe and FeSn, at 1.7 and 2.6 times the measured."}, "notes": ["BoltzTraP2 interpolated the bands from 1513 irreducible k-points. The sums over the Fermi surface are at 300 K, without spin–orbit coupling. The plasma frequency is Drude's, unscreened. All electrons are taken to have one mean free path λ, which isn't calculated. Correlations that make electrons heavier are left out.", "These are the figures of the magnetic order that is given, and can change much with that order.", "The remaining notes are on the crystal's structure and ground state.", "r²SCAN can give a metal moments that are too large, or that the real one lacks, and can choose the wrong order."], "values": {"plasma_frequency_eV": 4.8, "rms_fermi_velocity_1e5_m_per_s": 4.86, "resistivity_times_mean_free_path_1e-16_ohm_m2": 14.0, "lowest_plasma_frequency_eV": 4.64, "highest_plasma_frequency_eV": 4.9, "resistivity_times_mean_free_path_along_best_axis_1e-16_ohm_m2": 12.6, "resistivity_times_mean_free_path_along_worst_axis_1e-16_ohm_m2": 16.8, "spin_polarisation_of_current_percent": 62}, "structure": {"cell": {"a": 4.222, "b": 5.965, "c": 12.651}, "sites": [["Co", "2a", 0, 0, 0], ["Pd", "4h", 0, 0.2496, 0.5], ["Pd", "8l", 0, 0.2496, 0.1661], ["Cu", "2d", 0.5, 0, 0.5], ["Cu", "4i", 0, 0, 0.3328], ["Cu", "4j", 0.5, 0, 0.1674]], "relaxed_in": "r²SCAN", "starting_structure": "a calculated one from the Alexandria database"}, "ground_state": {"method": "r²SCAN", "program": "dft", "energy_above_hull_meV_per_atom": 0, "magnetic_order": "ferromagnetic"}, "notes_on_the_results": {"notes": ["The plasma frequency is 4.90 eV along b, 4.86 along a and 4.64 along c, with a root mean square of 4.80.", "The resistivity times λ is 12.6 × 10⁻¹⁶ Ω m² along b, 13.4 along a and 16.8 along c, with a harmonic mean of 14.0.", "The mean plasma frequency is 4.32 eV for the majority spin and 2.09 eV for the minority spin, which add in squares. In these sums the two spins have 0.10 and 0.39 states per eV and atom, with root-mean-square velocities of 9.57 and 2.37 × 10⁵ m/s. With one relaxation time, the current's spin polarisation is 62%, in favour of the majority spin."]}, "run_times": {"this_property": ["r²SCAN single point with band energies, 12 runs (12 atoms, 560 k-points, spin-polarised): from 26 s (bands at 302 k-points) to 2.2 min (bands at 320 k-points) on 16 vCPUs, summing to 17 min.", "BoltzTraP2, band interpolation and Boltzmann transport, 4 runs (12 atoms): from 32 s (20 bands, 578 irreducible k-points) to 52 s (21 bands, 1,513 irreducible k-points) on 4 vCPUs (AMD EPYC), summing to 2.5 min.", "Together these used 4.8 vCPU-hours."]}}